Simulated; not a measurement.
{"formula": "La2Pd2Bi", "space_group": "P4/mbm", "property": "electric field gradients and quadrupole couplings", "method": {"name": "r²SCAN+rVV10", "program": "our DFT code", "known_error": "In our tests on 74 crystals, 83 quadrupole couplings of various elements lay typically 10% from the measured ones, and within 25% four times in five, though small ones can be far off."}, "notes": ["The gradients are for atoms at rest. Vzz is the tensor's principal value of largest size. A coupling is the size of eQVzz/h, for the isotope's tabulated quadrupole moment Q (Stone, IAEA, INDC(NDS)-0833, 2021, and for Bi arXiv:2503.19488). The gradients are calculated with harder PAW data than usual, which can change the gradients at elements other than Bi by about a tenth.", "Spin–orbit coupling is left out, which can move the gradients at and beside Bi. In our tests it moved some heavy elements' by next to nothing, and Bi's in Bi₂Se₃ by over half.", "The gradient at Pd is what is left of large parts that cancel. In our repeats of gradients over 0.3 × 10²¹ V/m² that passed our other checks, our DFT code's and VASP's sizes differed by over a quarter at 3 of 36 sites of Pd and 12 of 55 of Pt."], "caution": "Some of these results are doubtful; see the notes after them.", "values": {"sites": {"La": {"Vzz_1e21_V_per_m2": -3.55, "asymmetry": 0.87, "isotope": "139La", "quadrupole_coupling_size_MHz": 17.7, "highest_NQR_line_MHz": 3.48}, "Pd": {"Vzz_1e21_V_per_m2": 12.4, "asymmetry": 0.1, "isotope": "105Pd", "quadrupole_coupling_size_MHz": 198, "highest_NQR_line_MHz": 59.2}, "Bi": {"Vzz_1e21_V_per_m2": -46.9, "asymmetry": 0.0, "Vzz_axis": "along c", "isotope": "209Bi", "quadrupole_coupling_size_MHz": 479, "highest_NQR_line_MHz": 79.8}}}, "structure": {"cell": {"a": 7.814, "c": 4.105}, "sites": [["La", "4g", 0.1805, 0.6805, 0], ["Pd", "4h", 0.377, 0.877, 0.5], ["Bi", "2b", 0, 0, 0.5]], "relaxed_in": "r²SCAN+rVV10", "starting_structure": "a calculated one from the Alexandria database"}, "ground_state": {"method": "r²SCAN+rVV10", "program": "our DFT code", "energy_above_hull_meV_per_atom": 61, "magnetic_order": "none"}, "notes_on_the_results": {"notes": ["By Löwdin's projections, Bi's p orbital along the axis of Vzz holds 1.30 electrons, and the two across it 1.16 each on average. These counts move charge from anions to cations, so they compare only between sites with like neighbours, and to about 0.03 electron. In our tests an imbalance of under 0.2 electron followed the gradient poorly.", "At La and Pd, a coarser mesh of k-points may change the gradient by up to a quarter, or by 0.04 × 10²¹ V/m² where it is small.", "Where the asymmetry is near 1, Vzz's sign and axis say little."]}, "run_times": {"this_property": ["Our DFT code, r²SCAN+rVV10 single point with electric field gradients, 2 runs (10 atoms, 800 eV cutoff): 52 s (704 k-points) and 88 s (1,620 k-points) on 16 vCPUs (AMD EPYC).", "Our DFT code, r²SCAN+rVV10 single point (10 atoms, 350 k-points): 33 s on 4 vCPUs (AMD EPYC).", "Together these used 40 vCPU-minutes."]}}